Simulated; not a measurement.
{"formula": "MgNi2IrC", "space_group": "P4/mmm", "property": "Mössbauer parameters", "of": {"nucleus": "193Ir"}, "method": {"name": "r²SCAN", "program": "dft", "known_error": "These runs use the DFT code's usual PAW data, as the ground state did."}, "notes": ["The hyperfine field rests on the calculated magnetic order, leaves out its orbital and dipolar parts, which can be as large, and isn't given as a value. It has hardly been tested at this nucleus, and may be several times off.", "Spin–orbit coupling is left out, which can move the gradients at and beside Ir. In our tests it moved some heavy elements' by next to nothing, and Bi's in Bi₂Se₃ by over half.", "The gradients are those of the magnetic state, whose order, uneven filling of the orbitals or slight distortion can give a site a gradient or an asymmetry that the structure's symmetry forbids."], "caution": "The crystal's structure or ground state is in some doubt; see the notes after the results.", "structure": {"cell": {"a": 3.864, "c": 3.956}, "sites": [["Mg", "1a", 0, 0, 0], ["Ni", "2e", 0, 0.5, 0.5], ["Ir", "1c", 0.5, 0.5, 0], ["C", "1d", 0.5, 0.5, 0.5]], "relaxed_in": "r²SCAN", "starting_structure": "a calculated one from the Alexandria database"}, "values": {"sites": {"Ir": {"isomer_shift_mm_per_s": 0.03, "quadrupole_splitting_mm_per_s": -3.54, "Vzz_1e21_V_per_m2": -23.0, "asymmetry": 0, "Vzz_axis": "along c (towards a neighbouring C)", "contact_hyperfine_field_T": null}}}, "ground_state": {"method": "r²SCAN", "program": "dft", "energy_above_hull_meV_per_atom": 49, "magnetic_order": "antiferromagnetic"}, "notes_on_the_results": {"notes": ["The parameters are for atoms at rest. Velocities are for the γ ray of 73 keV. The splitting has the sign of eQVzz, for the ground level's tabulated quadrupole moment Q of +751 mb (Stone, IAEA, INDC(NDS)-0833, 2021).", "At Ir the calculation gives a contact hyperfine field of zero.", "By Löwdin's projections in the DFT code, Ir's d orbitals hold 8.12 electrons, and dxy + dx²−y² − (dxz + dyz)/2 − dz² is +0.75, with z along the axis of Vzz. These counts move charge from anions to cations, so they compare only between sites with like neighbours, and to about 0.03 electron. A positive imbalance makes Vzz more positive, but uneven p orbitals, which aren't counted, often outweigh it.", "The isomer shift is against Ir metal, from the density at the nucleus by a straight line that is fitted to the measured shifts of 7 sites. So few sites make the known error itself unsure, and five of them are complex ions, which we calculated in salts of our own choice.", "The remaining notes are on the crystal's structure and ground state.", "Only some starts reach its moments, and DFT often gives such a metal moments that the real one lacks, so this one's may not be real."]}, "run_times": {"this_property": ["r²SCAN single point with electric field gradients (5 atoms, 6,300 k-points, spin-polarised): 3.0 min on 4 vCPUs (Intel Xeon).", "r²SCAN single point with electric field gradients on a coarser k-mesh as a check (5 atoms, 3,136 k-points, spin-polarised): 1.9 min on 4 vCPUs (Intel Xeon).", "r²SCAN single point (5 atoms, 1,458 k-points, spin-polarised): 65 s on 4 vCPUs (AMD EPYC).", "Together these used 24 vCPU-minutes."]}}